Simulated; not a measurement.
{"formula": "BaF2", "space_group": "Fm-3m", "property": "point defect", "of": {"defect": "Ba vacancy"}, "method": {"name": "r²SCAN supercell at one k-point, searched from several starting structures in PBEsol, corrected for its size, and set against HSE06's band edges", "program": "VASP 6.6.1, with our DFT code for the band edges and the permittivity, and pydefect 0.10.1 for the correction", "known_error": "This sort of defect wasn't checked systematically, but donors' levels deeper than 0.1 eV were 0.4 eV from measured ones on average, and anion vacancies' 0.6 eV, and localised holes were up to 0.8 eV too deep; formation energies were 0.5 eV off for Schottky and Frenkel pairs, nearly all in halides, and a like calculation of neutral oxygen vacancies was 0.8 eV off."}, "notes": ["At a charge of 0 or above, the vacancy's holes can bond the anions around it in many ways. So further starting structures brought those anions together, or moved one towards the empty site. The most promising new structures, if any, were also relaxed in r²SCAN, and count where it finds them clearly lower. A still lower one isn't ruled out.", "The remaining notes are on the crystal's structure and ground state.", "The gap of a halide in r²SCAN is typically 25 to 35% too narrow, by our tests."], "caution": "Some of these results are doubtful; see the notes after them.", "structure": {"cell": {"a": 6.194}, "sites": [["Ba", "4a", 0, 0, 0], ["F", "8c", 0.25, 0.25, 0.25]], "relaxed_in": "r²SCAN", "starting_structure": "a measured one from the Crystallography Open Database"}, "values": {"host_band_gap_eV": 8.77, "stable_charges": [0, -1, -2], "further_charges_may_be_stable": true, "transition_levels": [{"charges": "0/-1", "above_valence_band_eV": null, "below_conduction_band_eV": null}, {"charges": "-1/-2", "above_valence_band_eV": 2.99, "below_conduction_band_eV": 5.78, "kind": "hole localised at the defect"}], "formation_energy_with_fermi_level_at_valence_band_top_eV": {"0": null, "-1": 4.69, "-2": 7.68}, "formation_energy_with_fermi_level_in_mid_gap_eV": -1.08, "growth_for_these_energies": {"favours_the_defect": "most", "chemical_potentials_from_elements_at_0_K_eV": {"Ba": -10.37}, "in_equilibrium_with": ["F₂ gas at 1000 K and 1 bar"]}, "opposite_growth": {"chemical_potentials_from_elements_at_0_K_eV": {"Ba": 0.0}, "in_equilibrium_with": ["elemental Ba"], "adds_to_formation_energy_eV": 10.37}, "unpaired_electrons": {"-1": 1, "-2": 0}, "capture_of_a_carrier": {"charge_before": -1, "captures": "electron", "zero_phonon_line_eV": 5.78, "relaxation_energy_eV": 3.46, "mean_phonon_energy_meV": 32, "huang_rhys_factor": 109.0, "classical_barrier_to_nonradiative_capture_eV": 0.39, "emission_peak_if_radiative_eV": 2.32, "emission_width_at_300_K_eV": 1.05}}, "ground_state": {"method": "r²SCAN", "program": "our DFT code", "energy_above_hull_meV_per_atom": 0, "magnetic_order": "none"}, "notes_on_the_results": {"notes": ["Charges from +2 to −2 were calculated, in a supercell of 48 atoms whose images lie 10.7 Å apart. There, at one mean-value k-point, away from Γ, VASP relaxed 25 defect structures with PBEsol, and then, with r²SCAN, the best at each charge that the defect held. A relaxation stops, often at its first step in the second functional, once it is predicted to gain under 4 meV more in the first or 8 meV in the second, and that gain is counted. One that runs out of steps may have up to 50 meV left. The size correction (after Kumagai and Oba) uses a static permittivity of 7.7.", "Aligned by the mean electrostatic potential, HSE06's valence-band top lies 1.02 eV below r²SCAN's, and its conduction-band bottom 0.39 eV above r²SCAN's, whose gap is 7.35 eV with the supercell's settings. Unless it is said below, a deep level stays put while those edges move, so its depth changes by that edge's shift.", "The level (0/−1) isn't given: a further hole may well be held like the one before it, but this method can't show how deeply. At the level (−1/−2) the hole is localised on a single F (one with 3 Ba neighbours). Its energy is taken from the orbital that it empties, in the distorted cell with that orbital filled, since r²SCAN would spread it out, and moves with the valence-band top from r²SCAN to HSE06. It isn't known whether the defect can turn positive.", "At a charge of −2, its 8 nearest F (at first 2.68 Å away) move about 0.3 Å outwards. At a charge of −1 the defect has the localised hole. 77% of its orbital is on one F, with 21% on another F nearby. The first F's 3 bonds to Ba, of 2.58 Å, lengthen by between 0.23 and 1.01 Å. The F moves 1.44 Å relative to those neighbours.", "At a charge of 0 it or the atoms near it can rearrange, but the best such structure that was found misses being stable by 0.53 eV where it comes nearest: one F atom nearby moves 1.2 Å towards the site, and then has 1 F at 1.45 Å, while one other F atom moves 1.0 Å towards the site.", "At a charge of −1 the defect can capture an electron from the conduction-band bottom, which frees 5.78 eV. The atoms then move, by 7.3 amu^½ Å in mass-weighted distance, and give 3.46 eV to phonons, so the emission peaks at 2.32 eV. Of that relaxation, 0.70 eV is the correction for the cell's size, mostly for the ions' polarisation beyond it. The motion and its forces are only those within the cell. By the forces that set off that motion, the phonons' mean energy is 32 meV, and so the Huang–Rhys factor is 109. That makes the band 0.78 eV wide at half its height in the cold, and 1.05 eV at 300 K. The two states' parabolas cross 0.39 eV up, which is the classical barrier to capture without light. Any error in HSE06's gap passes into these energies. Stiff modes rule the phonons' mean energy, so the Huang–Rhys factor is a lower bound. In our tests in GaN, this method's emission peaks were 0.15 to 0.9 eV too low.", "These further numbers aren't settled. A state at a charge of +1 isn't counted, since this method can't put a further, loosely held hole on the same footing as the trapped first one. If it is counted, then by r²SCAN's own states, at +1, 0, −1 and −2, without the trapped one, (+1/0) lies 0.63 eV above the valence-band top, and (0/−1) lies 0.85 eV above the valence-band top. A carrier in a wide orbital is counted from its band edge there, and moves with it from r²SCAN to HSE06. The energy of so spread a hole depends on the cell. At its one k-point, the perfect crystal's highest filled level lies 0.02 eV below the valence-band top.", "By this method a hole also traps itself in the perfect crystal, by 1.61 eV, so no more than the rest of its depth binds it to the defect.", "These numbers aren't settled, and are only for information. With the Fermi level at the valence-band top, the formation energy came out at 4.44 eV or less at a charge of 0. A bound isn't a run's energy, but that of the next charge with a weakly bound carrier added.", "F₂ is taken as no richer than at 1000 K and 1 bar, and all else is at 0 K. With the Fermi level less than 4.92 eV below the conduction-band bottom its energy is below zero, so it would form until it had pushed the Fermi level back.", "Only the nearest neighbours are listed, so longer bonds may be left out. HSE06 often makes so wide a gap too narrow, by a few tenths of an eV or, in the widest, by over 2 eV, so levels may lie further from one edge or both than is given, and one just inside the true gap may be missed. The edges' error also passes into the formation energies of charged states, and of those with a shallow or localised carrier."]}, "run_times": {"this_property": ["Our DFT code, r²SCAN single point (3 atoms, 6×6×6 k-mesh): 4 s on 4 vCPUs (AMD EPYC).", "Our DFT code, HSE06 single point with band energies (3 atoms, 5×5×5 k-mesh, bands at 2 k-points): 8 s on 16 vCPUs (AMD EPYC).", "Our DFT code, r²SCAN single point with band energies (3 atoms, 7×7×7 k-mesh, bands at 4 k-points): 4 s on 4 vCPUs (AMD EPYC).", "Our DFT code, r²SCAN DFPT Γ-point phonons, permittivity and Born charges with their ground state (3 atoms, 6×6×6 k-mesh, further k-points of its own for the field's response): 9 s on 4 vCPUs (AMD EPYC).", "pydefect, finite-size charge corrections, 30 runs: 2 to 3 s each on 4 vCPUs, summing to 70 s.", "Its runs, timed or not, include those on the perfect crystal, and any on an element, but not those behind its hull of competing phases."]}}